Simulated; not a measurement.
{"formula": "C12H8S4", "space_group": "P-1", "property": "refractive index and optical absorption", "method": {"name": "r²SCAN+rVV10 by independent particles, moved to HSE06's gap, without excitons, local fields, phonons or spin–orbit coupling", "program": "dft", "known_error": "In our tests on three crystals of molecules or rare-gas atoms the refractive index was 6 to 9% too high, partly because their relaxed cells are denser than the measured ones."}, "notes": ["Local fields, which are strong in a molecule or a molecular ion, would lower the index most along its bonds, and can halve the birefringence.", "The onsets rest on HSE06's gap, which is too narrow in such crystals, and leave out excitons, which lower a real edge and so take back much of that error, or reverse it. In our two tests, that gap lay 0.3 and 0.4 eV above the measured edge of absorption.", "Coordinates of k are in the reciprocal axes of the conventional cell.", "The remaining notes are on the crystal's structure and ground state.", "In a crystal of molecules, the gap in r²SCAN+rVV10 was typically 35 to 45% narrower than by G₀W₀ in our tests."], "structure": {"cell": {"a": 6.984, "b": 7.218, "c": 7.171, "alpha": 113.6, "beta": 95.82, "gamma": 116.98}, "sites": [["C", "2i", 0.0437, 0.1347, 0.3277], ["C", "2i", 0.0969, 0.3129, 0.5354], ["C", "2i", 0.1967, 0.065, 0.282], ["C", "2i", 0.3021, 0.4222, 0.6993], ["C", "2i", 0.3997, 0.1696, 0.4447], ["C", "2i", 0.4541, 0.3468, 0.6548], ["H", "2i", 0.0211, 0.6315, 0.4257], ["H", "2i", 0.1183, 0.9521, 0.7972], ["H", "2i", 0.1569, 0.9258, 0.1209], ["H", "2i", 0.5183, 0.1135, 0.4101], ["S", "2i", 0.28, 0.5261, 0.1513], ["S", "2i", 0.3668, 0.6675, 0.9499]], "relaxed_in": "r²SCAN+rVV10", "starting_structure": "a measured one from the Crystallography Open Database"}, "values": {"refractive_index_at_long_wavelengths": 2.01, "electronic_permittivity": 4.03, "refractive_index_at_589_nm": 2.09, "refractive_index_at_589_nm_by_polarisation": {"at 39° from b": 1.82, "at 15° from a": 2.07, "nearly perpendicular to the ab plane": 2.35}, "birefringence_at_long_wavelengths": 0.449, "birefringence_at_589_nm": 0.53, "abbe_number": 16, "onset_of_direct_absorption_at_1_per_μm_eV": 3.27, "onset_above_band_gap_eV": 0.09, "onset_of_direct_absorption_at_10_per_μm_eV": 4.22, "direct_absorption_at_589_nm_per_μm": 0, "efficiency_of_an_ideal_solar_cell_0.5_μm_thick_by_direct_absorption_percent": 2.3}, "ground_state": {"method": "r²SCAN+rVV10", "program": "dft", "energy_above_hull_meV_per_atom": 177, "magnetic_order": "none"}, "notes_on_the_results": {"notes": ["Every transition is moved up by 0.87 eV, which makes the least direct gap 3.26 eV, as in HSE06. The band gap in HSE06 is 3.18 eV, and without phonons nothing is absorbed between the two.", "The transition across r²SCAN+rVV10's least direct gap, at a point near k = (0.33, −0.02, 0.02), is weak: its Kane energy 2|p|²/m is 0.10 eV, as a mean over polarisations. The first transition at that point whose mean Kane energy is 1 eV or more lies 1.13 eV higher.", "Some polarisation reaches 1 per μm at 3.26 eV, and at 3.64 eV all of them do, a spread of 0.37 eV. The first polarisation lies at 21° from a and the last at 49° from b, 89° apart.", "Up to 10 eV, the mean ε₂, smoothed by 0.1 eV, has peaks of 0.93 at 3.7 eV, 5.3 at 5.0 eV, 3.8 at 6.1 eV and 2.6 at 7.8 eV.", "Sunlight (AM1.5G) offers 1.1 mA/cm² above the band gap of 3.18 eV, of which a film 500 nm thick on a mirror, with no reflection at its front, absorbs 0.9 by direct transitions. With only the radiative loss of a perfect absorber with that gap, a film's efficiency would be 2.3%."]}, "run_times": {"this_property": ["HSE06 single point with band energies (24 atoms, 48 k-points, bands at 5 k-points): 26 s on 16 vCPUs (AMD EPYC).", "r²SCAN+rVV10 single point with independent-particle optics (24 atoms, 4×4×4 k-mesh, 104 bands, k·p interpolation between the k-points): 19 s on 16 vCPUs (AMD EPYC).", "r²SCAN+rVV10 single point with independent-particle optics (24 atoms, 4×4×4 k-mesh, 1 k-point for the optics, 33 empty bands): 15 s on 16 vCPUs (AMD EPYC).", "Together these used 16 vCPU-minutes."]}}